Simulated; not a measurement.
{"formula": "PdInGa3", "space_group": "P2_1/m", "property": "Bader charges", "method": {"name": "r²SCAN, with Bader's analysis of the density", "program": "our DFT code", "known_error": "In our tests on over 100 crystals, our DFT code's and VASP's mean charges of an element differed by 0.01 e in the median, and by about 0.3 e at most, in perchlorates, where our DFT code's match a calculation with all the electrons."}, "notes": ["Sites are numbered by element in the order of the structure's list, and are given only where an element's atoms differ by 0.05 e or more.", "A Bader charge is not an oxidation state: in a salt it's usually smaller, and in an alloy it also counts how the atoms share the space.", "Our own script averages the atoms' charges, and gives any maximum of the density on a bond between two like atoms of a non-metal or metalloid to those atoms.", "Electrons between the atoms, as in an electride, count as an atom's unless the density has a maximum there."], "structure": {"cell": {"a": 6.325, "b": 3.832, "c": 8.085, "beta": 110.88}, "sites": [["Pd", "2e", -0.0014, 0.25, 0.2497], ["In", "2e", 0.3512, 0.25, 0.8429], ["Ga", "2e", 0.4227, 0.25, 0.3474], ["Ga", "2e", 0.8336, 0.25, 0.9012], ["Ga", "2e", 0.8527, 0.25, 0.5165]], "relaxed_in": "r²SCAN", "starting_structure": "a calculated one from the Alexandria database"}, "values": {"mean_charges_e": {"Pd": -0.87, "In": 0.3, "Ga": 0.19}, "charges_of_unlike_sites_e": {"Ga1": 0.07, "Ga2": 0.22, "Ga3": 0.29}, "mean_basin_volumes_Å3": {"Pd": 19.2, "In": 21.9, "Ga": 16.8}}, "ground_state": {"method": "r²SCAN", "program": "our DFT code", "energy_above_hull_meV_per_atom": 54, "magnetic_order": "none"}, "run_times": {"this_property": ["Our DFT code, r²SCAN single point with Bader charges (10 atoms, 480 k-points): 16 s on 16 vCPUs (AMD EPYC)."]}}